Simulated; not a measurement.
{"formula": "Cu2MnIn", "space_group": "Fm-3m", "property": "relaxed structure and ground state", "method": {"name": "r²SCAN+D3", "program": "dft", "in_general": "The crystal is relaxed with density functional theory in a plane-wave PAW code, using r²SCAN+D3, with spin. That is r²SCAN, a meta-GGA functional, with the D3(BJ) correction for dispersion forces. DFT starts from a learned potential's guess (PET-MAD or PET-OMat) where that lies near the starting structure, and from the starting structure too where the guess goes far. A few collinear magnetic orders are tried wherever a moment survives, and the relaxation keeps the starting symmetry unless such an order lowers it. All this is at 0 K, for perfectly ordered crystals, without zero-point energy, spin–orbit coupling or a Hubbard U. D3 adds an attraction between pairs of atoms, whose strength goes by their elements and their numbers of neighbours. It is used with Becke–Johnson damping and without its three-body term. D4 has one, but its pair terms differ too, since they depend on charges and have other fitted numbers. In the binding between layers, chains or molecules, that difference outweighed the triples in about half of 38 crystals that we compared. For some elements the pairs' strength can change abruptly with the number of neighbours, which put steps of up to 75 meV per atom in the energies of their measured crystals as we scaled the cells. Such steps turned up with Cr, Mn, Fe, Co, Ni, Ge, Mo, Tc, Ru, Pd, In, Sn, W, Re, Tl and Pb, though seldom with some of them.", "caveats": ["In our tests, without D3, r²SCAN made most magnetic metals' net moments too large, a few by over half. A weak moment can be several times too large, and even a large one may not be real."]}, "notes": ["In our tests, without D3, r²SCAN made most magnetic metals' net moments too large, a few by over half. A weak moment can be several times too large, and even a large one may not be real.", "The dispersion term of r²SCAN+D3 can change abruptly with an atom's number of neighbours. As we scaled measured crystals' cells, this put steps of up to 75 meV per atom in the energies of some with Mn, and of up to 5 meV per atom in the energies of some with In. We didn't check this crystal or its elements' references for such a step. One could make its cell and energy wrong."], "structure": {"cell": {"a": 6.129}, "sites": [["Cu", "8c", 0.25, 0.25, 0.25], ["Mn", "4a", 0, 0, 0], ["In", "4b", 0.5, 0.5, 0.5]], "relaxed_in": "r²SCAN+D3", "starting_structure": "a measured one from the Crystallography Open Database", "before_relaxation": {"space_group": "Fm-3m", "cell": {"a": 6.187}, "sites": [["Cu", "8c", 0.25, 0.25, 0.25], ["Mn", "4a", 0, 0, 0], ["In", "4b", 0.5, 0.5, 0.5]]}}, "values": {"volume_Å3_per_atom": 14.39, "density_g_per_cm3": 8.56, "formation_energy_eV_per_atom": -0.05, "band_gap_eV": 0.0, "magnetic_order": "ferromagnetic", "net_spin_moment_μB_per_formula_unit": 3.99, "largest_atomic_spin_moment_μB": 3.94}, "measured": ["Measured at an unlisted temperature: a = 6.187 Å (Physica Status Solidi, Sectio A: Applied Research 3, 959, 1970; COD 1524976). The relaxed volume is 2.8% smaller."], "notes_on_the_results": {"notes": ["Relaxed Cu₂MnIn: space group Fm-3m, 4 atoms in the primitive cell, 14.39 Å³ per atom, 8.56 g/cm³", "Neighbours: Cu has 4 In at 2.65 Å, 4 Mn at 2.65 Å and 6 Cu at 3.06 Å. Mn has 8 Cu at 2.65 Å and 6 In at 3.06 Å. In has 8 Cu at 2.65 Å and 6 Mn at 3.06 Å.", "Formation energy: −0.050 eV per atom, from fcc Cu (space group Fm-3m), antiferromagnetic δ-Mn (space group Im-3m, not its usual form) and fcc In (space group Fm-3m, not its usual form).", "Magnetism: ferromagnetic, with a net moment of 3.99 μB per formula unit (μ₀M = 0.809 T). The moments within atomic spheres, whose radii are about 0.4 of each atom's shortest bond and so grow with it, are Mn 3.94, In −0.04 μB.", "This is the lowest state found from five collinear starts. On the structure relaxed from parallel spins, rougher runs with fewer k-points give the states these energies in meV per Mn, by the share of Mn–Mn pairs that are opposed: parallel, 0; 1/3 at 4.33 Å and 1/3 at 6.13 Å, +70; 2/3 at 4.33 Å and none at 6.13 Å, +83; 2/3 at 4.33 Å and 1/3 at 6.13 Å, +153. With each relaxed and with the full k-points, the best other state lies 61 meV per Mn higher. The list leaves out further states, from +154 up.", "Band gap (r²SCAN+D3): none, so it is a metal. The density of states at the Fermi level, averaged over about 0.1 eV, is 0.33 per eV per atom. Its spin polarisation is 21%, in favour of the minority spin."]}, "run_times": {"this_calculation": ["r²SCAN+D3 single point, 7 runs (spin-polarised): from 5 s (4 atoms, 6×6×6 k-mesh) to 19 s (16 atoms, 128 k-points, light settings) on 4 vCPUs (AMD EPYC), summing to 83 s.", "r²SCAN+D3 relaxation (4 atoms, 9×9×9 k-mesh, spin-polarised, 5 steps): 9 s on 4 vCPUs (AMD EPYC).", "r²SCAN+D3 relaxation, 3 runs (spin-polarised): from 10 s (4 atoms, 15×15×15 k-mesh, 4 steps) to 18 s (8 atoms, 360 k-points, 5 steps) on 16 vCPUs (Intel Xeon), summing to 41 s.", "r²SCAN+D3 single point with band energies (4 atoms, 15×15×15 k-mesh, bands at 132 k-points, spin-polarised): 9 s on 4 vCPUs (AMD EPYC).", "s-dftd3, D3 dispersion energies at several volumes (4 atoms): 1 s on 4 vCPUs (AMD EPYC).", "Together these used 18 vCPU-minutes."]}}